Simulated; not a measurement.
{"formula": "Zn2TeSe", "space_group": "P-4m2", "property": "core-level binding energy in X-ray photoemission", "of": {"line": "Se 3d5/2"}, "method": {"name": "HSE06 without the valence electrons' spin–orbit coupling, with a core electron taken out of one atom in a supercell of 32 atoms, and the valence electrons relaxed (ΔSCF)", "program": "dft", "known_error": "In our tests without moments, this calculation in HSE06 put 15 measured lines of elements past Ti too low by 0.4 to 2.8 eV, so only differences between one element's crystals should be set against measurements."}, "notes": ["The hole leaves the supercell charged. The DFT code adds 0.31 eV for its periodic images, with the electrons' permittivity of 7.2 that it gives in r²SCAN.", "Counted from the valence band's top, an energy tells as much of that top as of the atom's charge, and a spectrum that is counted from the Fermi level would lie higher.", "If the valence band's top is mainly of the p states of Te, spin–orbit coupling would raise it, and the energy with it, by tenths of an eV.", "The energies are the calculation's own, with no measured line to set their scale. In the supercell, the DFT code's search for a lower state of the electrons was off. Satellites, vibrations and surfaces are left out.", "The remaining notes are on the crystal's structure and ground state.", "The gap in r²SCAN+rVV10 is typically 20 to 30% too narrow, by our tests.", "With spin–orbit coupling a gap in r²SCAN+rVV10 is usually too narrow, so it needn't be nearer the real one than the gap without."], "caution": "The crystal's structure or ground state is in some doubt; see the notes after the results.", "structure": {"cell": {"a": 4.152, "c": 5.847}, "sites": [["Zn", "2g", 0, 0.5, 0.2686], ["Te", "1a", 0, 0, 0], ["Se", "1c", 0.5, 0.5, 0.5]], "relaxed_in": "r²SCAN+rVV10", "starting_structure": "an ordered model of a disordered alloy, made by putting other elements into a structure from the Materials Project or the Crystallography Open Database and relaxing it with the learned potential PET-OMat"}, "values": {"binding_energy_from_the_valence_band_top_eV": 52.96, "counted_from": "the valence band's top"}, "ground_state": {"method": "r²SCAN+rVV10", "program": "dft", "energy_above_hull_meV_per_atom": 25, "magnetic_order": "none"}, "notes_on_the_results": {"notes": ["The same calculation in plain r²SCAN gives 54.25 eV. Part of that difference is the core's own, and alike in all of the element's crystals.", "The remaining notes are on the crystal's structure and ground state.", "Another structure of this formula, one from Alexandria in space group I-42d, lies 11 meV per atom below the crystal."]}, "run_times": {"this_property": ["HSE06 single point (4 atoms, 64 k-points): 9 s on 16 vCPUs (AMD EPYC).", "r²SCAN DFPT permittivity and Born charges with their ground state (4 atoms, 245 k-points, 968-point k-mesh for the density and further k-points of its own for the field's response): 49 s on 4 vCPUs (AMD EPYC).", "pydefect, image-charge correction: 2 s on 4 vCPUs (AMD EPYC).", "HSE06 ΔSCF core-level binding energy from a ground state and a spin-polarised core-hole run (32 atoms, 2×2×2 k-mesh): 19 min on 16 vCPUs (AMD EPYC).", "r²SCAN+rVV10 single point (4 atoms, 64 k-points): 5 s on 4 vCPUs (AMD EPYC).", "r²SCAN single point (4 atoms, 64 k-points): 7 s on 4 vCPUs (AMD EPYC).", "r²SCAN ΔSCF core-level binding energy from a ground state and a spin-polarised core-hole run (32 atoms, 2×2×2 k-mesh): 37 s on 16 vCPUs (AMD EPYC).", "Together these used 5.2 vCPU-hours."]}}